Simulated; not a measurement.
{"formula": "InSn2Bi", "space_group": "I4/mmm", "property": "relaxed structure and formation energy", "method": {"name": "r²SCAN+rVV10", "program": "dft"}, "notes": ["DFT took every step of the relaxation. No distortion of lower symmetry was looked for, except any that an order of spins or orbitals brings, so the crystal may be unstable against one.", "The values with spin–orbit coupling rest on a further run, with no atom moved. All the others leave it out.", "The hull is built from a list of measured and predicted phases of these elements, in the same method. Most of those were relaxed by a learned potential and then loosely by DFT, which in a few left the potential's cell as it was.", "Without spin–orbit coupling, which lowers free atoms of Tl, Pb, Bi and Po, the cohesive energy is too high.", "The states at the Fermi level are averaged over about 0.1 eV.", "The formation energy is relative to fcc In, grey Sn and rhombohedral Bi.", "Our list of phases has no other structure of this formula, so none was compared."], "caution": "Some of these results are doubtful; see the notes after them.", "values": {"formation_energy_eV_per_atom": 0.087, "energy_above_hull_meV_per_atom": 107, "cohesive_energy_eV_per_atom": 2.94, "band_gap_eV": 0.0, "states_at_fermi_level_per_eV_per_atom": 0.59, "unenhanced_sommerfeld_coefficient_mJ_per_K2_per_mol_of_atoms": 1.4, "density_g_per_cm3": 7.95, "volume_Å3_per_atom": 29.3, "magnetic_order": "none", "formation_energy_with_spin_orbit_eV_per_atom": 0.078, "band_gap_with_spin_orbit_eV": 0.0, "states_at_fermi_level_with_spin_orbit_per_eV_per_atom": null, "dimensions_of_bonding": 3, "is_polar": false, "nearest_neighbours_Å": {"In–Bi": 3.07, "Sn–Sn": 3.07}, "neighbours": {"In": "2 Bi at 3.07 Å and 4 Sn at 3.09 Å", "Sn": "2 Sn at 3.07 Å, 2 In at 3.09 Å and 2 Bi at 3.09 Å", "Bi": "2 In at 3.07 Å and 4 Sn at 3.09 Å"}, "lowest_mixture_of_other_formulas": [{"formula": "InBi", "space_group": "F-43m", "share_of_atoms": 0.5, "formation_energy_eV_per_atom": -0.04, "structure_is_from": "the Materials Project"}, {"formula": "Sn", "share_of_atoms": 0.5}], "energy_above_that_mixture_meV_per_atom": 107, "lower_form_from_a_second_start": {"space_group": "Cm", "cell": {"a": 6.555, "b": 6.055, "c": 6.555, "beta": 118.93}, "sites": [["In", "2a", 0, 0, 0], ["Sn", "2a", 0.0414, 0, 0.5299], ["Sn", "2a", 0.5181, 0, 0.961], ["Bi", "2a", 0.5168, 0, 0.4333]]}}, "structure": {"cell": {"a": 6.174, "c": 6.148}, "sites": [["In", "2a", 0, 0, 0], ["Sn", "4c", 0, 0.5, 0], ["Bi", "2b", 0, 0, 0.5]], "relaxed_in": "r²SCAN+rVV10", "before_relaxation": {"source": "a calculated one from the Alexandria database", "space_group": "Cm", "cell": {"a": 8.918, "b": 5.768, "c": 5.786, "beta": 129.21}, "sites": [["In", "2a", 0, 0, 0], ["Sn", "2a", 0.2506, 0, 0.7557], ["Sn", "2a", 0.5, 0, 0.5032], ["Bi", "2a", 0.75, 0, 0.2499]]}}, "notes_on_the_results": {"notes": ["The crystal's relaxation began in space group Cm with 4 atoms in the primitive cell, and ended within 0.03 Å of the higher symmetry of space group I4/mmm.", "Started from a learned potential's guess instead, DFT relaxes the crystal into another form, with space group Cm and 28.47 Å³ per atom, which is 31 meV per atom lower, and which the energy above the hull doesn't count.", "Neighbours in that form: In has 6 Sn at 3.04 to 3.53 Å and 2 Bi at 3.20 and 3.53 Å. Sn1 has 2 Sn at 3.03 and 3.65 Å, 4 Bi (2 at 3.08, 1 at 3.18 and 1 at 3.47 Å) and 2 In at 3.22 and 3.35 Å. Sn2 has 2 Sn at 3.03 and 3.65 Å, 4 In (1 at 3.04, 2 at 3.05 and 1 at 3.53 Å) and 2 Bi at 3.10 and 3.45 Å. Bi has 6 Sn at 3.08 to 3.47 Å and 2 In at 3.20 and 3.53 Å.", "The other values and the later notes are of the crystal, and not of that form.", "The InBi in the mixture lies 13 meV per atom below a measured form, which is in space group P4/nmm (COD 9008957).", "No lower state came from starting with parallel or opposed spins.", "No value is given for the states at the Fermi level with spin–orbit coupling, since the k-mesh may be too coarse for them."], "on_the_method": {"known_error": "On compounds with a large volume per atom in our tests, it missed measured formation enthalpies by 0.06 eV per atom and volumes by 1.7% on average. Its competing phases and elements may have used any of our builds. Put on one zero, their energies agreed within 0.13 meV per atom in nine of ten, but about one magnetic run in fifty ended in another state."}}, "run_times": {"relaxation_and_ground_state": ["The learned potential PET-MAD, first guess at the structure, which DFT may not use (4 atoms): 15 s on 4 vCPUs (AMD EPYC).", "r²SCAN+rVV10 single point, 9 runs (4 atoms): from 9 s (294 k-points, light settings) to 20 s (294 k-points, spin-polarised, light settings) on 4 vCPUs (AMD EPYC), summing to 2.0 min.", "r²SCAN+rVV10 single point, 4 runs (8 atoms, spin-polarised, light settings): from 9 s to 12 s (both of those: 144 k-points) on 16 vCPUs (AMD EPYC), summing to 42 s.", "r²SCAN+rVV10 relaxation, 4 runs (4 atoms): from 16 s (360 k-points, 8 steps) to 57 s (1,944 k-points, 9 steps) on 16 vCPUs (AMD EPYC), summing to 2.4 min.", "r²SCAN+rVV10 relaxation, 3 runs (4 atoms): from 10 s (5×5×5 k-mesh, 4 steps) to 32 s (5×5×5 k-mesh, 14 steps) on 4 vCPUs (AMD EPYC), summing to 57 s.", "r²SCAN+rVV10 single point with band energies (4 atoms, 448 k-points, bands at 476 k-points): 7 s on 16 vCPUs (AMD EPYC).", "r²SCAN+rVV10 single point with density of states (4 atoms, 11×11×11 k-mesh): 9 s on 16 vCPUs (AMD EPYC).", "r²SCAN+rVV10+SOC single point with density of states (4 atoms, 11×11×11 k-mesh): 35 s on 16 vCPUs (AMD EPYC).", "Together these used 76 vCPU-minutes."]}}